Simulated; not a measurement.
{"formula": "LaSnS3", "space_group": "Pnma", "property": "Mössbauer parameters", "of": {"nucleus": "119Sn"}, "method": {"name": "r²SCAN", "program": "dft", "known_error": "In our tests its isomer shifts missed 27 measured ones by 0.12 mm/s on average, and its splittings were typically a quarter off, and too large for tin(II)."}, "notes": ["The parameters are for atoms at rest. Velocities are for the γ ray of 23.87 keV. The splitting has the sign of eQVzz, for the excited level's tabulated quadrupole moment Q of −132 mb (Stone, IAEA, INDC(NDS)-0833, 2021).", "The isomer shift is against CaSnO₃ or SnO₂, from the density at the nucleus by a straight line that is fitted to the measured shifts of 27 sites. How well it ranks similar crystals hasn't been tested.", "Spin–orbit coupling is left out, which can move the gradients at and beside Sn. In our tests it moved some heavy elements' by next to nothing, and Bi's in Bi₂Se₃ by over half."], "structure": {"cell": {"a": 7.903, "b": 4.172, "c": 13.809}, "sites": [["La", "4c", 0.0955, 0.25, 0.1672], ["Sn", "4c", 0.3428, 0.25, 0.938], ["S", "4c", 0.1786, 0.25, 0.781], ["S", "4c", 0.3495, 0.25, 0.51], ["S", "4c", 0.473, 0.25, 0.1236]], "relaxed_in": "r²SCAN", "starting_structure": "a calculated one from the Alexandria database"}, "values": {"sites": {"Sn": {"isomer_shift_mm_per_s": 2.71, "quadrupole_splitting_mm_per_s": 0.54, "Vzz_1e21_V_per_m2": -6.31, "asymmetry": 0.47, "Vzz_axis": "towards a neighbouring S"}}}, "ground_state": {"method": "r²SCAN", "program": "dft", "energy_above_hull_meV_per_atom": 92, "magnetic_order": "none"}, "notes_on_the_results": {"notes": ["By Löwdin's projections, Sn's valence shell holds 1.55 s and 1.82 p electrons, of which the p orbital along the axis of Vzz holds 0.62 electrons, and the two across it 0.60 each on average. These counts move charge from anions to cations, so they compare only between sites with like neighbours, and to about 0.03 electron. In our tests an imbalance of under 0.2 electron followed the gradient poorly. In a few test crystals an s electron was worth about +3.6 mm/s of shift, and a p electron −0.4."]}, "run_times": {"this_property": ["r²SCAN single point with electric field gradients, 2 runs (20 atoms): 11 s (210 k-points) and 25 s (416 k-points) on 16 vCPUs (AMD EPYC).", "r²SCAN single point (20 atoms, 210 k-points): 22 s on 16 vCPUs (AMD EPYC).", "Together these used 15 vCPU-minutes."]}}